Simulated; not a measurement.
{"formula": "LaCoH6", "space_group": "R-3m", "property": "relaxed structure and formation energy", "method": {"name": "r²SCAN", "program": "dft", "known_error": "On compounds other than oxides and halides in our tests, it missed measured formation enthalpies by 0.06 eV per atom and volumes by 1.6% on average. Its competing phases and elements may have used any of our builds. Put on one zero, their energies agreed within 0.13 meV per atom in nine of ten, but about one magnetic run in fifty ended in another state."}, "notes": ["A learned potential took the relaxation's first steps, and DFT finished it. No distortion of lower symmetry was looked for, except any that an order of spins or orbitals brings, so the crystal may be unstable against one.", "The hull is built from a list of measured and predicted phases of these elements, in the same method. Most of those were relaxed by a learned potential and then loosely by DFT, which in a few left the potential's cell as it was.", "In our tests the cohesive energies of 22 transition metals missed by 0.4 eV per atom on average, and a compound carries its elements' errors in proportion.", "The formation energy leaves out zero-point energy, which matters with so much hydrogen.", "Our list of phases has no other structure of this formula, so none was compared.", "The gap in r²SCAN is typically 20 to 30% too narrow, by our tests."], "values": {"formation_energy_eV_per_atom": -0.468, "energy_above_hull_meV_per_atom": 0, "cohesive_energy_eV_per_atom": 3.3, "band_gap_eV": 2.12, "gap_is_direct": false, "least_direct_gap_eV": 2.25, "density_g_per_cm3": 5.02, "volume_Å3_per_atom": 8.43, "magnetic_order": "none", "dimensions_of_bonding": 3, "is_polar": false, "nearest_neighbours_Å": {"Co–H": 1.52, "La–H": 2.51}, "neighbours": {"La": "12 H at 2.51 Å and 6 Co at 3.23 Å", "Co": "6 H at 1.52 Å and 6 La at 3.23 Å [CoH₆ octahedron, angles 87 to 93°]", "H": "1 Co at 1.52 Å and 2 La at 2.51 Å"}, "lowest_mixture_of_other_formulas": [{"formula": "LaCoH4", "space_group": "Cmcm", "share_of_atoms": 0.75, "formation_energy_eV_per_atom": -0.548, "structure_is_from": "Alexandria"}, {"formula": "H2", "share_of_atoms": 0.25}], "energy_above_that_mixture_meV_per_atom": -57}, "structure": {"cell": {"a": 4.535, "c": 11.36}, "sites": [["La", "3a", 0, 0, 0], ["Co", "3b", 0, 0, 0.5], ["H", "18h", 0.1618, 0.8382, 0.4272]], "relaxed_in": "r²SCAN", "before_relaxation": {"source": "a calculated one, made by putting other elements into a structure from the Materials Project or the Crystallography Open Database and relaxing it with the learned potential PET-OMat", "space_group": "R-3m", "cell": {"a": 4.548, "c": 11.279}, "sites": [["La", "3a", 0, 0, 0], ["Co", "3b", 0, 0, 0.5], ["H", "18h", 0.1646, 0.8354, 0.4279]]}}, "notes_on_the_results": {"notes": ["Through its 12 H, La shares edges with 6 La and 6 Co. Through its 6 H, Co shares edges with 6 La.", "The formation energy is relative to double hcp La, ferromagnetic fcc Co (lower in r²SCAN than its usual form) and H₂ molecules.", "The relaxed crystal is itself among the listed phases, one from Alexandria.", "No moments survive from a start with parallel spins.", "The band gap is indirect, from a point near k = (0.3, 0.03, 1.24) to the zone-boundary point k = (0, 0.5, 1). The least direct gap lies at the zone-boundary point k = (0, 0.5, 1). Here k is in the reciprocal axes of the conventional cell."]}, "run_times": {"relaxation_and_ground_state": ["r²SCAN single point, 2 runs (8 atoms): 5 s (5×5×5 k-mesh, spin-polarised) and 6 s (8×8×8 k-mesh) on 4 vCPUs.", "r²SCAN relaxation (8 atoms, 5×5×5 k-mesh, 7 steps): 7 s on 4 vCPUs (Intel Xeon).", "r²SCAN single point with band energies, 3 runs (8 atoms, 5×5×5 k-mesh): from 5 s (bands at 102 k-points) to 7 s (bands at 11 k-points) on 4 vCPUs, summing to 17 s.", "Together these used 2.3 vCPU-minutes."]}}